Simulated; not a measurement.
{"material": "amorphous Al₀.₅In₀.₅O₁.₀₉N₀.₂₇ on GaN", "family": "amorphous insulators on GaN and silicon carbide", "design": {"channel": "GaN", "host": "In", "guest": "Al", "share": 0.5, "nitrogen": 0.2}, "what": "one periodic stack of amorphous Al₀.₅In₀.₅O₁.₀₉N₀.₂₇ and GaN(0001), with two interfaces", "formula": "Al27Ga120In27H18N136O66", "method": "Quenched from the melt with the learned potential PET-MAD, and partly relaxed in r²SCAN with the channel's inner planes held. The barriers use this stack's line-up, HSE06 edges for the channel, and dielectric-dependent PBE0 edges for the vibrating glass. The channel is two mirrored halves, whose backs are capped with hydrogen and face each other across a gap.", "check_against_measurements": {"summary": "Barriers for holes were compared with 18 photoemission values from three groups, mostly of simple oxides on GaN. A change of insulator within one group's values was 0.63 eV off, against 1.03 eV for predicting no change, but among the metal oxides alone it was hardly better than predicting no change. Barriers for electrons failed the same check (1.6 eV off, no better than no change), and oxynitrides, the interface's own dipole and the other properties are unchecked.", "properties": {"barrier for holes": {"bar": "missed, with an error in a change of 0.63 eV, where 0.5 was allowed and predicting no change gives 1.03", "least_change_taken_as_resolved": "0.65 eV"}}, "failed": {"barrier for electrons": "an error in a change of 1.63 eV, against a bar of 0.50 and 1.60 for predicting no change"}}, "known_limit": "Against 12 measured cases on GaN and SiC, ten of this method's conduction edges were within about 0.8 eV, as often high as low. MgO's was about 3 eV too low, and that of an oxide of Al and Ti 1.5 eV too high. So a change in the barrier for electrons between insulators was no better than predicting none.", "caveats": ["By our own rule, a cell is partly crystallised if its cations' strongest Bragg peak is over half a perfect crystal's. Glassy ones have 0.15 to 0.4 of it, and some lie between.", "The hybrid's gaps of these glasses can miss those of real films by about 2 eV either way. Silica's is 9.9 eV against a measured 8.9 (Afanas'ev and Stesmans, 2000), and MgO's barriers on GaN are 2.3 eV for holes and 0.1 for electrons, against a measured 1.2 and 2.8 (Supardan and colleagues, 2019)."], "against_photoemission": "This very pair wasn't compared. In the check's Al₂O₃ on GaN, the insulator's conduction edge over the channel's valence edge is 0.13 eV above the median of 3 series of measurements (whose values span 0.8 eV), and the barrier for holes is within 0.1 eV of the median of 2 series of measurements (whose values span 0.8 eV). In the check's Al₀.₆₄Ti₀.₃₆O₁.₆₈ on GaN, the insulator's conduction edge over the channel's valence edge is 1.55 eV above one group's measured value, and the barrier for holes is 0.66 eV above one group's measured value. Nitrogen moves the valence edge, and this design may miss by another amount.", "quench_ps": 13.8, "partly_crystallised": false, "strongest_bragg_peak_of_the_cations": 0.321, "barriers_ev": {"electrons": -1.047, "holes": 0.965}, "r2scan_gap_at_one_k_point_ev": 0.827, "largest_force_left_ev_angstrom": 0.071, "structure_from_learned_potential": {"lattice_angstrom": [[9.567, 5.524, 0.0], [-9.567, 5.524, 0.0], [0.0, 0.0, 47.121]], "sites_fractional": [["Ga", 0.9996, 0.5021, 0.5939], ["Ga", 0.1661, 0.8387, 0.597], ["Ga", 0.0027, 0.0025, 0.595], ["Ga", 0.1719, 0.3381, 0.5921], ["Ga", 0.3382, 0.6661, 0.5954], ["Ga", 0.3356, 0.169, 0.5968], ["Ga", 0.5063, 0.4965, 0.5931], ["Ga", 0.6668, 0.8316, 0.5971], ["Ga", 0.4953, 0.9965, 0.597], ["Ga", 0.6696, 0.3323, 0.5956], ["Ga", 0.8328, 0.6668, 0.5988], ["Ga", 0.8393, 0.169, 0.5931], ["N", 0.1706, 0.6716, 0.5832], ["N", 0.3318, 0.0003, 0.5822], ["N", 0.1669, 0.1673, 0.5814], ["N", 0.3405, 0.502, 0.5805], ["N", 0.5025, 0.8326, 0.5821], ["N", 0.5023, 0.3279, 0.5811], ["N", 0.6715, 0.6699, 0.5818], ["N", 0.8339, 0.998, 0.5821], ["N", 0.6674, 0.1636, 0.5824], ["N", 0.8344, 0.5042, 0.5818], ["N", 0.9984, 0.8331, 0.5828], ["N", 0.0022, 0.3372, 0.5801], ["Ga", 0.1677, 0.6681, 0.541], ["Ga", 0.3332, 0.0, 0.541], ["Ga", 0.1669, 0.1661, 0.5402], ["Ga", 0.3348, 0.5009, 0.5397], ["Ga", 0.5008, 0.8336, 0.5408], ["Ga", 0.5, 0.3318, 0.5402], ["Ga", 0.6684, 0.668, 0.5407], ["Ga", 0.833, 0.9988, 0.5404], ["Ga", 0.6659, 0.166, 0.5408], ["Ga", 0.833, 0.5012, 0.5406], ["Ga", 0.9993, 0.8324, 0.5411], ["Ga", 1.0, 0.334, 0.5394], ["N", 0.0, 0.5, 0.5267], ["N", 0.1667, 0.8333, 0.5267], ["N", 0.0, 0.0, 0.5267], ["N", 0.1667, 0.3333, 0.5267], ["N", 0.3333, 0.6667, 0.5267], ["N", 0.3333, 0.1667, 0.5267], ["N", 0.5, 0.5, 0.5267], ["N", 0.6667, 0.8333, 0.5267], ["N", 0.5, 0.0, 0.5267], ["N", 0.6667, 0.3333, 0.5267], ["N", 0.8333, 0.6667, 0.5267], ["N", 0.8333, 0.1667, 0.5267], ["Ga", 0.0, 0.5, 0.4852], ["Ga", 0.1667, 0.8333, 0.4852], ["Ga", 0.0, 0.0, 0.4852], ["Ga", 0.1667, 0.3333, 0.4852], ["Ga", 0.3333, 0.6667, 0.4852], ["Ga", 0.3333, 0.1667, 0.4852], ["Ga", 0.5, 0.5, 0.4852], ["Ga", 0.6667, 0.8333, 0.4852], ["Ga", 0.5, 0.0, 0.4852], ["Ga", 0.6667, 0.3333, 0.4852], ["Ga", 0.8333, 0.6667, 0.4852], ["Ga", 0.8333, 0.1667, 0.4852], ["N", 0.1667, 0.6667, 0.4716], ["N", 0.3333, 1.0, 0.4716], ["N", 0.1667, 0.1667, 0.4716], ["N", 0.3333, 0.5, 0.4716], ["N", 0.5, 0.8333, 0.4716], ["N", 0.5, 0.3333, 0.4716], ["N", 0.6667, 0.6667, 0.4716], ["N", 0.8333, 1.0, 0.4716], ["N", 0.6667, 0.1667, 0.4716], ["N", 0.8333, 0.5, 0.4716], ["N", 0.0, 0.8333, 0.4716], ["N", 1.0, 0.3333, 0.4716], ["Ga", 0.1667, 0.6667, 0.4301], ["Ga", 0.3333, 1.0, 0.4301], ["Ga", 0.1667, 0.1667, 0.4301], ["Ga", 0.3333, 0.5, 0.4301], ["Ga", 0.5, 0.8333, 0.4301], ["Ga", 0.5, 0.3333, 0.4301], ["Ga", 0.6667, 0.6667, 0.4301], ["Ga", 0.8333, 1.0, 0.4301], ["Ga", 0.6667, 0.1667, 0.4301], ["Ga", 0.8333, 0.5, 0.4301], ["Ga", 0.0, 0.8333, 0.4301], ["Ga", 1.0, 0.3333, 0.4301], ["N", 0.0, 0.5, 0.4165], ["N", 0.1667, 0.8333, 0.4165], ["N", 0.0, 0.0, 0.4165], ["N", 0.1667, 0.3333, 0.4165], ["N", 0.3333, 0.6667, 0.4165], ["N", 0.3333, 0.1667, 0.4165], ["N", 0.5, 0.5, 0.4165], ["N", 0.6667, 0.8333, 0.4165], ["N", 0.5, 0.0, 0.4165], ["N", 0.6667, 0.3333, 0.4165], ["N", 0.8333, 0.6667, 0.4165], ["N", 0.8333, 0.1667, 0.4165], ["Ga", 0.0, 0.5, 0.375], ["Ga", 0.1667, 0.8333, 0.375], ["Ga", 0.0, 0.0, 0.375], ["Ga", 0.1667, 0.3333, 0.375], ["Ga", 0.3333, 0.6667, 0.375], ["Ga", 0.3333, 0.1667, 0.375], ["Ga", 0.5, 0.5, 0.375], ["Ga", 0.6667, 0.8333, 0.375], ["Ga", 0.5, 0.0, 0.375], ["Ga", 0.6667, 0.3333, 0.375], ["Ga", 0.8333, 0.6667, 0.375], ["Ga", 0.8333, 0.1667, 0.375], ["N", 0.1667, 0.6667, 0.3614], ["N", 0.3333, 1.0, 0.3614], ["N", 0.1667, 0.1667, 0.3614], ["N", 0.3333, 0.5, 0.3614], ["N", 0.5, 0.8333, 0.3614], ["N", 0.5, 0.3333, 0.3614], ["N", 0.6667, 0.6667, 0.3614], ["N", 0.8333, 1.0, 0.3614], ["N", 0.6667, 0.1667, 0.3614], ["N", 0.8333, 0.5, 0.3614], ["N", 0.0, 0.8333, 0.3614], ["N", 1.0, 0.3333, 0.3614], ["H", 0.3333, 1.0, 0.3397], ["H", 0.1667, 0.1667, 0.3397], ["H", 0.3333, 0.5, 0.3397], ["H", 0.5, 0.8333, 0.3397], ["H", 0.6667, 0.6667, 0.3397], ["H", 0.6667, 0.1667, 0.3397], ["H", 0.8333, 0.5, 0.3397], ["H", 0.0, 0.8333, 0.3397], ["H", 1.0, 0.3333, 0.3397], ["Ga", 0.997, 0.5004, 0.001], ["Ga", 0.1687, 0.8337, 0.9979], ["Ga", 0.9997, 0.9999, 0.9997], ["Ga", 0.1628, 0.3365, 0.9961], ["Ga", 0.3332, 0.67, 0.0027], ["Ga", 0.33, 0.1656, 0.001], ["Ga", 0.4963, 0.4982, 0.002], ["Ga", 0.6658, 0.8282, 0.9994], ["Ga", 0.4994, 0.9945, 0.001], ["Ga", 0.6641, 0.331, 0.9998], ["Ga", 0.8336, 0.664, 0.0031], ["Ga", 0.8317, 0.1607, 0.9989], ["N", 0.1648, 0.6671, 0.0142], ["N", 0.3345, 0.0012, 0.0134], ["N", 0.1652, 0.171, 0.0124], ["N", 0.3277, 0.4965, 0.0135], ["N", 0.503, 0.832, 0.0153], ["N", 0.4975, 0.3317, 0.0137], ["N", 0.6636, 0.6629, 0.0145], ["N", 0.8314, 0.9963, 0.0137], ["N", 0.6675, 0.1653, 0.0129], ["N", 0.8283, 0.4936, 0.015], ["N", 0.0021, 0.8352, 0.0137], ["N", 0.9973, 0.3301, 0.0122], ["Ga", 0.1662, 0.6674, 0.0552], ["Ga", 0.3332, 0.9996, 0.0548], ["Ga", 0.1662, 0.1679, 0.0544], ["Ga", 0.3317, 0.4986, 0.055], ["Ga", 0.5012, 0.8335, 0.0557], ["Ga", 0.5002, 0.333, 0.0552], ["Ga", 0.6662, 0.6669, 0.0555], ["Ga", 0.8329, 0.9994, 0.0548], ["Ga", 0.6673, 0.1666, 0.0546], ["Ga", 0.8325, 0.4985, 0.0557], ["Ga", 0.0013, 0.8344, 0.0549], ["Ga", 0.0001, 0.3325, 0.0542], ["N", 0.0, 0.5, 0.0687], ["N", 0.1667, 0.8333, 0.0687], ["N", 0.0, 0.0, 0.0687], ["N", 0.1667, 0.3333, 0.0687], ["N", 0.3333, 0.6667, 0.0687], ["N", 0.3333, 0.1667, 0.0687], ["N", 0.5, 0.5, 0.0687], ["N", 0.6667, 0.8333, 0.0687], ["N", 0.5, 0.0, 0.0687], ["N", 0.6667, 0.3333, 0.0687], ["N", 0.8333, 0.6667, 0.0687], ["N", 0.8333, 0.1667, 0.0687], ["Ga", 0.0, 0.5, 0.1102], ["Ga", 0.1667, 0.8333, 0.1102], ["Ga", 0.0, 0.0, 0.1102], ["Ga", 0.1667, 0.3333, 0.1102], ["Ga", 0.3333, 0.6667, 0.1102], ["Ga", 0.3333, 0.1667, 0.1102], ["Ga", 0.5, 0.5, 0.1102], ["Ga", 0.6667, 0.8333, 0.1102], ["Ga", 0.5, 0.0, 0.1102], ["Ga", 0.6667, 0.3333, 0.1102], ["Ga", 0.8333, 0.6667, 0.1102], ["Ga", 0.8333, 0.1667, 0.1102], ["N", 0.1667, 0.6667, 0.1238], ["N", 0.3333, 1.0, 0.1238], ["N", 0.1667, 0.1667, 0.1238], ["N", 0.3333, 0.5, 0.1238], ["N", 0.5, 0.8333, 0.1238], ["N", 0.5, 0.3333, 0.1238], ["N", 0.6667, 0.6667, 0.1238], ["N", 0.8333, 1.0, 0.1238], ["N", 0.6667, 0.1667, 0.1238], ["N", 0.8333, 0.5, 0.1238], ["N", 0.0, 0.8333, 0.1238], ["N", 1.0, 0.3333, 0.1238], ["Ga", 0.1667, 0.6667, 0.1654], ["Ga", 0.3333, 1.0, 0.1654], ["Ga", 0.1667, 0.1667, 0.1654], ["Ga", 0.3333, 0.5, 0.1654], ["Ga", 0.5, 0.8333, 0.1654], ["Ga", 0.5, 0.3333, 0.1654], ["Ga", 0.6667, 0.6667, 0.1654], ["Ga", 0.8333, 1.0, 0.1654], ["Ga", 0.6667, 0.1667, 0.1654], ["Ga", 0.8333, 0.5, 0.1654], ["Ga", 0.0, 0.8333, 0.1654], ["Ga", 1.0, 0.3333, 0.1654], ["N", 0.0, 0.5, 0.1789], ["N", 0.1667, 0.8333, 0.1789], ["N", 0.0, 0.0, 0.1789], ["N", 0.1667, 0.3333, 0.1789], ["N", 0.3333, 0.6667, 0.1789], ["N", 0.3333, 0.1667, 0.1789], ["N", 0.5, 0.5, 0.1789], ["N", 0.6667, 0.8333, 0.1789], ["N", 0.5, 0.0, 0.1789], ["N", 0.6667, 0.3333, 0.1789], ["N", 0.8333, 0.6667, 0.1789], ["N", 0.8333, 0.1667, 0.1789], ["Ga", 0.0, 0.5, 0.2205], ["Ga", 0.1667, 0.8333, 0.2205], ["Ga", 0.0, 0.0, 0.2205], ["Ga", 0.1667, 0.3333, 0.2205], ["Ga", 0.3333, 0.6667, 0.2205], ["Ga", 0.3333, 0.1667, 0.2205], ["Ga", 0.5, 0.5, 0.2205], ["Ga", 0.6667, 0.8333, 0.2205], ["Ga", 0.5, 0.0, 0.2205], ["Ga", 0.6667, 0.3333, 0.2205], ["Ga", 0.8333, 0.6667, 0.2205], ["Ga", 0.8333, 0.1667, 0.2205], ["N", 0.1667, 0.6667, 0.2341], ["N", 0.3333, 1.0, 0.2341], ["N", 0.1667, 0.1667, 0.2341], ["N", 0.3333, 0.5, 0.2341], ["N", 0.5, 0.8333, 0.2341], ["N", 0.5, 0.3333, 0.2341], ["N", 0.6667, 0.6667, 0.2341], ["N", 0.8333, 1.0, 0.2341], ["N", 0.6667, 0.1667, 0.2341], ["N", 0.8333, 0.5, 0.2341], ["N", 0.0, 0.8333, 0.2341], ["N", 1.0, 0.3333, 0.2341], ["H", 0.3333, 1.0, 0.2557], ["H", 0.1667, 0.1667, 0.2557], ["H", 0.3333, 0.5, 0.2557], ["H", 0.5, 0.8333, 0.2557], ["H", 0.6667, 0.6667, 0.2557], ["H", 0.6667, 0.1667, 0.2557], ["H", 0.8333, 0.5, 0.2557], ["H", 0.0, 0.8333, 0.2557], ["H", 1.0, 0.3333, 0.2557], ["In", 0.6985, 0.9937, 0.8739], ["Al", 0.031, 0.2192, 0.6509], ["N", 0.3132, 0.2596, 0.7203], ["In", 0.3251, 0.8792, 0.6619], ["O", 0.1479, 0.5912, 0.7275], ["O", 0.499, 0.543, 0.7586], ["Al", 0.1053, 0.728, 0.7322], ["Al", 0.4475, 0.8868, 0.7357], ["O", 0.0069, 0.6886, 0.7637], ["O", 0.4811, 0.4881, 0.9613], ["O", 0.957, 0.116, 0.7812], ["O", 0.1503, 0.1933, 0.6743], ["O", 0.02, 0.0776, 0.8374], ["In", 0.0117, 0.4037, 0.9312], ["Al", 0.5158, 0.8244, 0.9439], ["O", 0.983, 0.5099, 0.9629], ["Al", 0.8446, 0.845, 0.6518], ["In", 0.1405, 0.1773, 0.9314], ["O", 0.6194, 0.2937, 0.9612], ["O", 0.1789, 0.6974, 0.8349], ["O", 0.0144, 0.7554, 0.7052], ["Al", 0.8579, 0.7093, 0.7774], ["In", 0.7198, 0.2386, 0.7155], ["O", 0.2717, 0.548, 0.8603], ["N", 0.1802, 0.8436, 0.9588], ["O", 0.0343, 0.9974, 0.7383], ["N", 0.8806, 0.2169, 0.8641], ["O", 0.3082, 0.9052, 0.8779], ["O", 0.8733, 0.9729, 0.9085], ["O", 0.9334, 0.3815, 0.7646], ["O", 0.7995, 0.5566, 0.7998], ["N", 0.0819, 0.5997, 0.9046], ["In", 0.6703, 0.0132, 0.6525], ["N", 0.6784, 0.8326, 0.6393], ["Al", 0.4372, 0.0806, 0.8841], ["O", 0.1037, 0.3815, 0.8215], ["Al", 0.8498, 0.3493, 0.6562], ["O", 0.0142, 0.3494, 0.6719], ["O", 0.5295, 0.069, 0.7285], ["O", 0.1627, 0.3544, 0.6306], ["Al", 0.3472, 0.3587, 0.6868], ["O", 0.2534, 0.9991, 0.684], ["Al", 0.7815, 0.2977, 0.8766], ["O", 0.4407, 0.1112, 0.9215], ["In", 0.7478, 0.3672, 0.7798], ["O", 0.3126, 0.1692, 0.6345], ["O", 0.7959, 0.7142, 0.7413], ["In", 0.6717, 0.6403, 0.9408], ["Al", 0.3403, 0.8503, 0.845], ["O", 0.6097, 0.1486, 0.8737], ["In", 0.1321, 0.0443, 0.87], ["O", 0.3673, 0.6777, 0.9644], ["O", 0.3324, 0.6316, 0.6344], ["N", 0.3819, 0.9536, 0.8127], ["In", 0.503, 0.6481, 0.8521], ["O", 0.8092, 0.3091, 0.914], ["In", 0.6531, 0.1409, 0.9375], ["Al", 0.0645, 0.0392, 0.7765], ["Al", 0.2304, 0.5634, 0.8205], ["Al", 0.8504, 0.8214, 0.8897], ["O", 0.0014, 0.0071, 0.637], ["O", 0.8654, 0.174, 0.6328], ["Al", 0.924, 0.8414, 0.7177], ["N", 0.1748, 0.3686, 0.9529], ["N", 0.9745, 0.827, 0.8621], ["In", 0.1052, 0.3353, 0.8654], ["In", 0.855, 0.8715, 0.8279], ["O", 0.4218, 0.6425, 0.8107], ["Al", 0.3522, 0.5287, 0.9466], ["Al", 0.5414, 0.6893, 0.7813], ["In", 0.3257, 0.3431, 0.7618], ["O", 0.8265, 0.6432, 0.9652], ["O", 0.7398, 0.1639, 0.7829], ["Al", 0.2706, 0.6253, 0.7005], ["O", 0.1476, 0.3547, 0.7493], ["In", 0.5084, 0.6329, 0.6552], ["O", 0.7061, 0.3573, 0.6338], ["Al", 0.1105, 0.4873, 0.7583], ["In", 0.1991, 0.7986, 0.7877], ["In", 0.6291, 0.5261, 0.7248], ["In", 0.3219, 0.0726, 0.7261], ["Al", 0.2694, 0.0014, 0.9394], ["O", 0.1996, 0.6046, 0.7852], ["N", 0.2088, 0.2586, 0.8889], ["O", 0.4216, 0.7875, 0.7043], ["N", 0.6738, 0.8231, 0.9585], ["In", 0.6666, 0.4684, 0.8347], ["N", 0.2746, 0.8749, 0.7448], ["O", 0.7109, 0.8004, 0.867], ["O", 0.6036, 0.9519, 0.9149], ["N", 0.8281, 0.6743, 0.6405], ["In", 0.9902, 0.6634, 0.6632], ["O", 0.8708, 0.8891, 0.6875], ["Al", 0.8286, 0.9833, 0.9444], ["O", 0.4342, 0.6526, 0.9177], ["O", 0.9913, 0.0261, 0.961], ["In", 0.0041, 0.6531, 0.8667], ["O", 0.5925, 0.2835, 0.811], ["O", 0.1598, 0.0094, 0.9139], ["O", 0.5393, 0.491, 0.6309], ["O", 0.6762, 0.3729, 0.7394], ["O", 0.7111, 0.7389, 0.7956], ["O", 0.7279, 0.1918, 0.6753], ["O", 0.467, 0.8166, 0.861], ["O", 0.8188, 0.4575, 0.8602], ["In", 0.0008, 0.6869, 0.9389], ["O", 0.8249, 0.6822, 0.9112], ["In", 0.0733, 0.189, 0.7164], ["Al", 0.1607, 0.498, 0.6506], ["O", 0.1485, 0.8595, 0.6373], ["Al", 0.1782, 0.0449, 0.6545], ["N", 0.4887, 0.9873, 0.6363], ["O", 0.818, 0.4692, 0.6786], ["O", 0.3195, 0.1677, 0.96], ["O", 0.8701, 0.1662, 0.7256], ["O", 0.5258, 0.8334, 0.7642], ["Al", 0.4804, 0.2801, 0.9408], ["Al", 0.6791, 0.485, 0.6538], ["Al", 0.89, 0.2028, 0.7615], ["O", 0.3682, 0.1667, 0.8625], ["In", 0.5761, 0.9804, 0.7982], ["O", 0.2984, 0.4962, 0.6839], ["N", 0.4971, 0.4613, 0.8525], ["O", 0.1809, 0.6575, 0.6727], ["O", 0.0036, 0.4974, 0.6336], ["N", 0.5482, 0.4867, 0.6834], ["N", 0.2544, 0.1533, 0.7828], ["Al", 0.3993, 0.3357, 0.8798], ["O", 0.4919, 0.3789, 0.912], ["O", 0.9888, 0.874, 0.7933], ["In", 0.9131, 0.1799, 0.821], ["In", 0.3818, 0.1491, 0.814], ["In", 0.2962, 0.6926, 0.8934], ["O", 0.8248, 0.1377, 0.9586], ["O", 0.7187, 0.9788, 0.8269], ["O", 0.5071, 0.9672, 0.9627]]}, "structure_after_r2scan": {"lattice_angstrom": [[9.567, 5.524, 0.0], [-9.567, 5.524, 0.0], [0.0, 0.0, 47.121]], "sites_fractional": [["Ga", 0.9965, 0.502, 0.5935], ["Ga", 0.1629, 0.8327, 0.5953], ["Ga", 0.0008, 0.9984, 0.5947], ["Ga", 0.1686, 0.3373, 0.5933], ["Ga", 0.3355, 0.6651, 0.5948], ["Ga", 0.3304, 0.1669, 0.5972], ["Ga", 0.5032, 0.4961, 0.5941], ["Ga", 0.6649, 0.8328, 0.5969], ["Ga", 0.4935, 0.9973, 0.597], ["Ga", 0.6677, 0.3323, 0.5962], ["Ga", 0.8316, 0.6679, 0.5979], ["Ga", 0.8381, 0.1683, 0.5933], ["N", 0.1685, 0.6675, 0.582], ["N", 0.3297, 0.9999, 0.5822], ["N", 0.1637, 0.1674, 0.5816], ["N", 0.3377, 0.5, 0.581], ["N", 0.5001, 0.8331, 0.5822], ["N", 0.4996, 0.3275, 0.5819], ["N", 0.6675, 0.669, 0.582], ["N", 0.8328, 0.9978, 0.582], ["N", 0.6667, 0.1645, 0.5828], ["N", 0.8309, 0.5028, 0.5816], ["N", 0.997, 0.831, 0.5816], ["N", 0.0001, 0.3368, 0.5804], ["Ga", 0.1674, 0.6674, 0.5404], ["Ga", 0.3331, 0.0003, 0.541], ["Ga", 0.1666, 0.1665, 0.5404], ["Ga", 0.3345, 0.5004, 0.54], ["Ga", 0.5006, 0.8337, 0.5408], ["Ga", 0.4998, 0.3319, 0.5407], ["Ga", 0.6676, 0.6677, 0.5408], ["Ga", 0.833, 0.9989, 0.5404], ["Ga", 0.666, 0.1664, 0.541], ["Ga", 0.8325, 0.5009, 0.5405], ["Ga", 0.999, 0.8322, 0.5405], ["Ga", 1.0, 0.3339, 0.5396], ["N", 0.0, 0.5, 0.5267], ["N", 0.1667, 0.8333, 0.5267], ["N", 0.0, 0.0, 0.5267], ["N", 0.1667, 0.3333, 0.5267], ["N", 0.3333, 0.6667, 0.5267], ["N", 0.3333, 0.1667, 0.5267], ["N", 0.5, 0.5, 0.5267], ["N", 0.6667, 0.8333, 0.5267], ["N", 0.5, 0.0, 0.5267], ["N", 0.6667, 0.3333, 0.5267], ["N", 0.8333, 0.6667, 0.5267], ["N", 0.8333, 0.1667, 0.5267], ["Ga", 0.0, 0.5, 0.4852], ["Ga", 0.1667, 0.8333, 0.4852], ["Ga", 0.0, 0.0, 0.4852], ["Ga", 0.1667, 0.3333, 0.4852], ["Ga", 0.3333, 0.6667, 0.4852], ["Ga", 0.3333, 0.1667, 0.4852], ["Ga", 0.5, 0.5, 0.4852], ["Ga", 0.6667, 0.8333, 0.4852], ["Ga", 0.5, 0.0, 0.4852], ["Ga", 0.6667, 0.3333, 0.4852], ["Ga", 0.8333, 0.6667, 0.4852], ["Ga", 0.8333, 0.1667, 0.4852], ["N", 0.1667, 0.6667, 0.4716], ["N", 0.3333, 1.0, 0.4716], ["N", 0.1667, 0.1667, 0.4716], ["N", 0.3333, 0.5, 0.4716], ["N", 0.5, 0.8333, 0.4716], ["N", 0.5, 0.3333, 0.4716], ["N", 0.6667, 0.6667, 0.4716], ["N", 0.8333, 1.0, 0.4716], ["N", 0.6667, 0.1667, 0.4716], ["N", 0.8333, 0.5, 0.4716], ["N", 0.0, 0.8333, 0.4716], ["N", 1.0, 0.3333, 0.4716], ["Ga", 0.1667, 0.6667, 0.4301], ["Ga", 0.3333, 1.0, 0.4301], ["Ga", 0.1667, 0.1667, 0.4301], ["Ga", 0.3333, 0.5, 0.4301], ["Ga", 0.5, 0.8333, 0.4301], ["Ga", 0.5, 0.3333, 0.4301], ["Ga", 0.6667, 0.6667, 0.4301], ["Ga", 0.8333, 1.0, 0.4301], ["Ga", 0.6667, 0.1667, 0.4301], ["Ga", 0.8333, 0.5, 0.4301], ["Ga", 0.0, 0.8333, 0.4301], ["Ga", 1.0, 0.3333, 0.4301], ["N", 0.0, 0.5, 0.4165], ["N", 0.1667, 0.8333, 0.4165], ["N", 0.0, 0.0, 0.4165], ["N", 0.1667, 0.3333, 0.4165], ["N", 0.3333, 0.6667, 0.4165], ["N", 0.3333, 0.1667, 0.4165], ["N", 0.5, 0.5, 0.4165], ["N", 0.6667, 0.8333, 0.4165], ["N", 0.5, 0.0, 0.4165], ["N", 0.6667, 0.3333, 0.4165], ["N", 0.8333, 0.6667, 0.4165], ["N", 0.8333, 0.1667, 0.4165], ["Ga", 0.0, 0.5, 0.375], ["Ga", 0.1667, 0.8333, 0.375], ["Ga", 0.0, 0.0, 0.375], ["Ga", 0.1667, 0.3333, 0.375], ["Ga", 0.3333, 0.6667, 0.375], ["Ga", 0.3333, 0.1667, 0.375], ["Ga", 0.5, 0.5, 0.375], ["Ga", 0.6667, 0.8333, 0.375], ["Ga", 0.5, 0.0, 0.375], ["Ga", 0.6667, 0.3333, 0.375], ["Ga", 0.8333, 0.6667, 0.375], ["Ga", 0.8333, 0.1667, 0.375], ["N", 0.1667, 0.6667, 0.3614], ["N", 0.3333, 1.0, 0.3614], ["N", 0.1667, 0.1667, 0.3614], ["N", 0.3333, 0.5, 0.3614], ["N", 0.5, 0.8333, 0.3614], ["N", 0.5, 0.3333, 0.3614], ["N", 0.6667, 0.6667, 0.3614], ["N", 0.8333, 1.0, 0.3614], ["N", 0.6667, 0.1667, 0.3614], ["N", 0.8333, 0.5, 0.3614], ["N", 0.0, 0.8333, 0.3614], ["N", 1.0, 0.3333, 0.3614], ["H", 0.3333, 1.0, 0.3397], ["H", 0.1667, 0.1667, 0.3397], ["H", 0.3333, 0.5, 0.3397], ["H", 0.5, 0.8333, 0.3397], ["H", 0.6667, 0.6667, 0.3397], ["H", 0.6667, 0.1667, 0.3397], ["H", 0.8333, 0.5, 0.3397], ["H", 0.0, 0.8333, 0.3397], ["H", 1.0, 0.3333, 0.3397], ["Ga", 0.9989, 0.5028, 0.0011], ["Ga", 0.1713, 0.8362, 0.9977], ["Ga", 0.0023, 0.0018, 0.9999], ["Ga", 0.1649, 0.3392, 0.9964], ["Ga", 0.3358, 0.6725, 0.0027], ["Ga", 0.3322, 0.1678, 0.001], ["Ga", 0.4985, 0.4997, 0.002], ["Ga", 0.6685, 0.83, 0.9992], ["Ga", 0.5017, 0.9964, 0.0009], ["Ga", 0.6664, 0.3329, 0.0002], ["Ga", 0.8351, 0.6654, 0.0025], ["Ga", 0.8336, 0.1624, 0.9991], ["N", 0.1674, 0.6693, 0.0141], ["N", 0.337, 0.0035, 0.0133], ["N", 0.1676, 0.1732, 0.0124], ["N", 0.3303, 0.4988, 0.0135], ["N", 0.5057, 0.8341, 0.0152], ["N", 0.4995, 0.3334, 0.0137], ["N", 0.6656, 0.6645, 0.0143], ["N", 0.8337, 0.9981, 0.0136], ["N", 0.6695, 0.1668, 0.013], ["N", 0.8304, 0.4959, 0.015], ["N", 0.0037, 0.8362, 0.0135], ["N", 0.999, 0.3323, 0.0122], ["Ga", 0.1666, 0.6677, 0.0552], ["Ga", 0.3335, 0.9998, 0.0549], ["Ga", 0.1665, 0.1682, 0.0545], ["Ga", 0.3319, 0.499, 0.0551], ["Ga", 0.5015, 0.8338, 0.0558], ["Ga", 0.5002, 0.3332, 0.0553], ["Ga", 0.6666, 0.6671, 0.0555], ["Ga", 0.833, 0.9995, 0.0549], ["Ga", 0.6675, 0.1667, 0.0547], ["Ga", 0.8327, 0.499, 0.0557], ["Ga", 0.0014, 0.8344, 0.0548], ["Ga", 0.0002, 0.3328, 0.0543], ["N", 0.0, 0.5, 0.0687], ["N", 0.1667, 0.8333, 0.0687], ["N", 0.0, 0.0, 0.0687], ["N", 0.1667, 0.3333, 0.0687], ["N", 0.3333, 0.6667, 0.0687], ["N", 0.3333, 0.1667, 0.0687], ["N", 0.5, 0.5, 0.0687], ["N", 0.6667, 0.8333, 0.0687], ["N", 0.5, 0.0, 0.0687], ["N", 0.6667, 0.3333, 0.0687], ["N", 0.8333, 0.6667, 0.0687], ["N", 0.8333, 0.1667, 0.0687], ["Ga", 0.0, 0.5, 0.1102], ["Ga", 0.1667, 0.8333, 0.1102], ["Ga", 0.0, 0.0, 0.1102], ["Ga", 0.1667, 0.3333, 0.1102], ["Ga", 0.3333, 0.6667, 0.1102], ["Ga", 0.3333, 0.1667, 0.1102], ["Ga", 0.5, 0.5, 0.1102], ["Ga", 0.6667, 0.8333, 0.1102], ["Ga", 0.5, 0.0, 0.1102], ["Ga", 0.6667, 0.3333, 0.1102], ["Ga", 0.8333, 0.6667, 0.1102], ["Ga", 0.8333, 0.1667, 0.1102], ["N", 0.1667, 0.6667, 0.1238], ["N", 0.3333, 1.0, 0.1238], ["N", 0.1667, 0.1667, 0.1238], ["N", 0.3333, 0.5, 0.1238], ["N", 0.5, 0.8333, 0.1238], ["N", 0.5, 0.3333, 0.1238], ["N", 0.6667, 0.6667, 0.1238], ["N", 0.8333, 1.0, 0.1238], ["N", 0.6667, 0.1667, 0.1238], ["N", 0.8333, 0.5, 0.1238], ["N", 0.0, 0.8333, 0.1238], ["N", 1.0, 0.3333, 0.1238], ["Ga", 0.1667, 0.6667, 0.1654], ["Ga", 0.3333, 1.0, 0.1654], ["Ga", 0.1667, 0.1667, 0.1654], ["Ga", 0.3333, 0.5, 0.1654], ["Ga", 0.5, 0.8333, 0.1654], ["Ga", 0.5, 0.3333, 0.1654], ["Ga", 0.6667, 0.6667, 0.1654], ["Ga", 0.8333, 1.0, 0.1654], ["Ga", 0.6667, 0.1667, 0.1654], ["Ga", 0.8333, 0.5, 0.1654], ["Ga", 0.0, 0.8333, 0.1654], ["Ga", 1.0, 0.3333, 0.1654], ["N", 0.0, 0.5, 0.1789], ["N", 0.1667, 0.8333, 0.1789], ["N", 0.0, 0.0, 0.1789], ["N", 0.1667, 0.3333, 0.1789], ["N", 0.3333, 0.6667, 0.1789], ["N", 0.3333, 0.1667, 0.1789], ["N", 0.5, 0.5, 0.1789], ["N", 0.6667, 0.8333, 0.1789], ["N", 0.5, 0.0, 0.1789], ["N", 0.6667, 0.3333, 0.1789], ["N", 0.8333, 0.6667, 0.1789], ["N", 0.8333, 0.1667, 0.1789], ["Ga", 0.0, 0.5, 0.2205], ["Ga", 0.1667, 0.8333, 0.2205], ["Ga", 0.0, 0.0, 0.2205], ["Ga", 0.1667, 0.3333, 0.2205], ["Ga", 0.3333, 0.6667, 0.2205], ["Ga", 0.3333, 0.1667, 0.2205], ["Ga", 0.5, 0.5, 0.2205], ["Ga", 0.6667, 0.8333, 0.2205], ["Ga", 0.5, 0.0, 0.2205], ["Ga", 0.6667, 0.3333, 0.2205], ["Ga", 0.8333, 0.6667, 0.2205], ["Ga", 0.8333, 0.1667, 0.2205], ["N", 0.1667, 0.6667, 0.2341], ["N", 0.3333, 1.0, 0.2341], ["N", 0.1667, 0.1667, 0.2341], ["N", 0.3333, 0.5, 0.2341], ["N", 0.5, 0.8333, 0.2341], ["N", 0.5, 0.3333, 0.2341], ["N", 0.6667, 0.6667, 0.2341], ["N", 0.8333, 1.0, 0.2341], ["N", 0.6667, 0.1667, 0.2341], ["N", 0.8333, 0.5, 0.2341], ["N", 0.0, 0.8333, 0.2341], ["N", 1.0, 0.3333, 0.2341], ["H", 0.3333, 1.0, 0.2557], ["H", 0.1667, 0.1667, 0.2557], ["H", 0.3333, 0.5, 0.2557], ["H", 0.5, 0.8333, 0.2557], ["H", 0.6667, 0.6667, 0.2557], ["H", 0.6667, 0.1667, 0.2557], ["H", 0.8333, 0.5, 0.2557], ["H", 0.0, 0.8333, 0.2557], ["H", 1.0, 0.3333, 0.2557], ["In", 0.7078, 0.0066, 0.873], ["Al", 0.02, 0.2407, 0.6532], ["N", 0.3175, 0.2621, 0.7185], ["In", 0.3181, 0.8879, 0.6599], ["O", 0.1347, 0.5785, 0.7288], ["O", 0.5185, 0.5519, 0.7587], ["Al", 0.0963, 0.7175, 0.7329], ["Al", 0.4408, 0.8801, 0.7359], ["O", 0.0016, 0.6771, 0.7649], ["O", 0.4838, 0.4888, 0.9611], ["O", 0.9592, 0.1158, 0.7817], ["O", 0.0968, 0.1666, 0.6745], ["O", 0.0372, 0.0856, 0.8368], ["In", 0.0208, 0.4136, 0.9317], ["Al", 0.5226, 0.8299, 0.9439], ["O", 0.9883, 0.5172, 0.9631], ["Al", 0.8382, 0.8429, 0.6514], ["In", 0.1464, 0.1829, 0.9319], ["O", 0.6262, 0.2997, 0.9614], ["O", 0.1897, 0.7071, 0.8354], ["O", 0.0112, 0.7536, 0.7062], ["Al", 0.8654, 0.7165, 0.7782], ["In", 0.7086, 0.2198, 0.7187], ["O", 0.2889, 0.5684, 0.8616], ["N", 0.185, 0.8503, 0.9586], ["O", 0.0463, 0.0079, 0.7377], ["N", 0.9007, 0.2332, 0.8649], ["O", 0.3225, 0.9153, 0.878], ["O", 0.8808, 0.983, 0.9086], ["O", 0.9483, 0.3704, 0.7745], ["O", 0.8012, 0.5635, 0.8006], ["N", 0.0934, 0.6099, 0.9048], ["In", 0.6695, 0.0215, 0.6535], ["N", 0.6751, 0.8396, 0.6392], ["Al", 0.4508, 0.0915, 0.8841], ["O", 0.1333, 0.3934, 0.8234], ["Al", 0.8434, 0.3643, 0.6584], ["O", 0.0113, 0.3728, 0.6728], ["O", 0.5092, 0.0555, 0.7235], ["O", 0.1548, 0.3633, 0.6316], ["Al", 0.3841, 0.3962, 0.6914], ["O", 0.2299, 0.9946, 0.6823], ["Al", 0.7964, 0.3091, 0.8772], ["O", 0.4487, 0.121, 0.9213], ["In", 0.7626, 0.3784, 0.7802], ["O", 0.2986, 0.1684, 0.6346], ["O", 0.8092, 0.7317, 0.7428], ["In", 0.6734, 0.6408, 0.9396], ["Al", 0.3521, 0.8611, 0.8445], ["O", 0.6238, 0.1605, 0.8737], ["In", 0.1463, 0.0567, 0.8705], ["O", 0.3736, 0.6827, 0.9645], ["O", 0.3287, 0.6392, 0.6343], ["N", 0.3878, 0.9619, 0.812], ["In", 0.5172, 0.6606, 0.8521], ["O", 0.8184, 0.316, 0.9147], ["In", 0.6591, 0.1465, 0.9376], ["Al", 0.0751, 0.0473, 0.7759], ["Al", 0.2474, 0.5766, 0.8209], ["Al", 0.8616, 0.8337, 0.8895], ["O", 0.9954, 0.9839, 0.635], ["O", 0.8624, 0.1735, 0.6332], ["Al", 0.9314, 0.8513, 0.7174], ["N", 0.1788, 0.374, 0.953], ["N", 0.9876, 0.8392, 0.862], ["In", 0.1247, 0.3582, 0.8682], ["In", 0.87, 0.8841, 0.8275], ["O", 0.4349, 0.6507, 0.8109], ["Al", 0.3566, 0.5333, 0.9469], ["Al", 0.5526, 0.6984, 0.781], ["In", 0.3453, 0.3531, 0.7608], ["O", 0.8278, 0.6463, 0.9645], ["O", 0.7114, 0.1559, 0.7704], ["Al", 0.263, 0.619, 0.702], ["O", 0.169, 0.3685, 0.7499], ["In", 0.5067, 0.6461, 0.6555], ["O", 0.7012, 0.362, 0.6347], ["Al", 0.1166, 0.4867, 0.761], ["In", 0.2002, 0.8044, 0.7879], ["In", 0.6634, 0.5444, 0.7243], ["In", 0.3094, 0.0633, 0.7241], ["Al", 0.2771, 0.0088, 0.9393], ["O", 0.2107, 0.6144, 0.7859], ["N", 0.223, 0.2697, 0.8901], ["O", 0.4205, 0.7698, 0.7077], ["N", 0.6797, 0.8261, 0.9581], ["In", 0.6755, 0.4721, 0.8358], ["N", 0.2666, 0.869, 0.7445], ["O", 0.7265, 0.8178, 0.8656], ["O", 0.6022, 0.9555, 0.914], ["N", 0.8226, 0.6756, 0.639], ["In", 0.9901, 0.6749, 0.6626], ["O", 0.8595, 0.8756, 0.6875], ["Al", 0.8361, 0.9876, 0.9447], ["O", 0.4419, 0.6583, 0.9179], ["O", 0.9976, 0.0295, 0.9611], ["In", 0.0154, 0.6646, 0.8673], ["O", 0.607, 0.2874, 0.8117], ["O", 0.1659, 0.0156, 0.914], ["O", 0.529, 0.4944, 0.6326], ["O", 0.6944, 0.3825, 0.7395], ["O", 0.7244, 0.7548, 0.796], ["O", 0.732, 0.2016, 0.6771], ["O", 0.4854, 0.8339, 0.8592], ["O", 0.8325, 0.4677, 0.8605], ["In", 0.0054, 0.6933, 0.939], ["O", 0.8306, 0.691, 0.9102], ["In", 0.0876, 0.2061, 0.7172], ["Al", 0.1554, 0.5133, 0.6498], ["O", 0.1443, 0.8334, 0.6345], ["Al", 0.1603, 0.0623, 0.6559], ["N", 0.4912, 0.0012, 0.6366], ["O", 0.8146, 0.4862, 0.679], ["O", 0.3259, 0.1747, 0.9598], ["O", 0.8874, 0.183, 0.7258], ["O", 0.529, 0.8385, 0.7648], ["Al", 0.4885, 0.2908, 0.9414], ["Al", 0.6796, 0.4972, 0.6537], ["Al", 0.8841, 0.1949, 0.7621], ["O", 0.3801, 0.1766, 0.8628], ["In", 0.5841, 0.9925, 0.7974], ["O", 0.3005, 0.4959, 0.6853], ["N", 0.507, 0.4709, 0.8526], ["O", 0.1826, 0.6634, 0.6742], ["O", 0.9984, 0.5067, 0.6332], ["N", 0.5689, 0.5156, 0.6849], ["N", 0.2657, 0.1626, 0.7819], ["Al", 0.4127, 0.3464, 0.8804], ["O", 0.5115, 0.3924, 0.9121], ["O", 0.0049, 0.8817, 0.7928], ["In", 0.9447, 0.2003, 0.8221], ["In", 0.393, 0.1579, 0.8133], ["In", 0.3112, 0.7114, 0.8942], ["O", 0.8283, 0.1391, 0.9587], ["O", 0.7381, 0.0108, 0.8253], ["O", 0.5129, 0.9718, 0.9626]]}, "definitions": "The barrier for holes is the channel's valence edge less the insulator's, and that for electrons is the insulator's conduction edge less the channel's. By our own rule, the glass's valence edge passes over one filled level for every 20 anions, which in oxides usually puts it 0.2 to 0.7 eV under the highest, and with nitrogen can put it further. Its conduction edge passes over up to as many empty levels that are spread over fewer than ten atoms.", "run_times": ["r²SCAN and HSE06 on the channel's crystal (4 atoms): 11 s on 16 vCPUs (Intel Xeon).", "melt, quench and vibrations of the glass with PET-MAD, 6 runs (123 atoms): 1,478 to 2,687 s each on 4 vCPUs (AMD EPYC, Intel Xeon).", "r²SCAN relaxation of the glass in the DFT code, 6 runs (123 atoms): 149 to 577 s each on 16 vCPUs (Intel Xeon).", "levels of the glass in the DFT code, once with HSE06 and twice with dielectric-dependent PBE0, 6 runs (123 atoms): 332 to 1,679 s each on 16 vCPUs (Intel Xeon).", "melt and quench of the insulator on the channel with PET-MAD, 10 runs (304 atoms): 1,316 to 3,670 s each on 16 vCPUs (AMD EPYC).", "r²SCAN relaxation of the stack in the DFT code, 10 runs (394 atoms): 278 to 1,284 s each on 16 vCPUs (Intel Xeon)."]}